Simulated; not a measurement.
{"formula": "Mg2MnPd3", "space_group": "C2/m", "property": "magnetic ground state among collinear orders", "method": {"name": "r²SCAN", "program": "dft", "known_error": "On metals of V to Ni other than oxides and halides in our tests, it told rightly whether a magnet has a net moment or is an antiferromagnet in 82 of 96, made strong magnets' net moments 14% too large on average, and gave moments to 13 of 22 that have no magnetic order. Its competing phases and elements may have used any of our builds. Put on one zero, their energies agreed within 0.13 meV per atom in nine of ten, but about one magnetic run in fifty ended in another state."}, "notes": ["The moments are spins alone, and a site's is that within a sphere whose radius is about 0.4 of its atom's shortest bond.", "A label such as Pd1 counts that element's sites, in the structure's order.", "Plain r²SCAN's moments in the antiferromagnetic metals that we tested were about right where the measured ones are large, but 1 to 2 μB too high where those are about 2 μB or less. Plain r²SCAN also gives moments, small or large, to many metals that have no magnetic order."], "caution": "Some of these results are doubtful; see the notes after them.", "structure": {"cell": {"a": 8.025, "b": 4.256, "c": 10.896, "beta": 96.55}, "sites": [["Mg", "2a", 0, 0, 0], ["Mg", "2c", 0, 0, 0.5], ["Mg", "4i", 0.3288, 0, 0.3316], ["Mn", "4i", 0.3365, 0, 0.8337], ["Pd", "4i", 0.0044, 0, 0.7527], ["Pd", "4i", 0.3318, 0, 0.0828], ["Pd", "4i", 0.3356, 0, 0.5853]], "relaxed_in": "r²SCAN", "starting_structure": "a calculated one from the Alexandria database"}, "values": {"magnetic_order": "antiferromagnetic", "kind_of_order_is_decided_in_this_method": true, "net_moment_μB_per_formula_unit": 0.0, "site_moments_μB": {"Mn": [4.19, -4.19], "Pd1": [0.04, -0.04], "Pd3": [0.05, -0.05]}, "list_of_orders": [{"order": "parallel spins", "energy_meV_per_magnetic_atom": 0}, {"order": "spins opposed in all of the Mn–Mn pairs at 4.42 Å and all at 7.70 Å", "energy_meV_per_magnetic_atom": 3.0}, {"order": "spins opposed in all of the Mn–Mn pairs at 4.42 Å and none at 7.70 Å", "energy_meV_per_magnetic_atom": 3.7}, {"order": "the ground state's order (spins opposed in 2/3 of the Mn–Mn pairs at 4.42 Å and 2/3 at 7.70 Å)", "energy_meV_per_magnetic_atom": 3.7}]}, "ground_state": {"method": "r²SCAN", "program": "dft", "energy_above_hull_meV_per_atom": 21}, "notes_on_the_results": {"notes": ["By their coarse meshes of k-points, the list's energies can be several meV off.", "The crystal's relaxation began in space group P-3m1 with 12 atoms in the primitive cell, and didn't keep that symmetry.", "Spins are parallel out to 4.26 Å, and opposed in all of the Mn–Mn pairs at 4.55 Å and in none at 6.00 Å. The spins form alternating (1 0 −1) layers, 3.4 Å apart.", "This is the lowest state found from nine collinear starts. The list's distances and energies, per Mn, are from rougher runs with fewer k-points, on the structure to which parallel spins first relaxed. With the two compared states relaxed and with the full k-points, this state lies 15.8 meV per Mn below parallel spins. The list leaves out further states, from +10.3 up.", "This order ends lower than in the list, after a relaxation that strains the crystal by up to 8.1%.", "Parallel spins gain 17.1 meV per Mn by a distortion that changes the crystal's symmetry, to which an opposed order led, and the comparison allows for that."]}}